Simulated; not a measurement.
{"formula": "Ni8Pt2Sn", "space_group": "C2/m", "property": "Mössbauer parameters", "of": {"nucleus": "119Sn"}, "method": {"name": "r²SCAN", "program": "dft", "known_error": "In our tests its isomer shifts missed 27 measured ones by 0.12 mm/s on average, and its splittings were typically a quarter off, and too large for tin(II)."}, "notes": ["The parameters are for atoms at rest. Velocities are for the γ ray of 23.87 keV. The splitting has the sign of eQVzz, for the excited level's tabulated quadrupole moment Q of −132 mb (Stone, IAEA, INDC(NDS)-0833, 2021).", "The hyperfine field rests on the calculated magnetic order, leaves out its orbital and dipolar parts, and isn't given as a value. At Sb in Pd₂MnSb it was 15% too large (Phys. Rev. C 13, OSTI 7362589).", "The isomer shift is against CaSnO₃ or SnO₂, from the density at the nucleus by a straight line that is fitted to the measured shifts of 27 sites. How well it ranks similar crystals hasn't been tested.", "Spin–orbit coupling is left out, which can move the gradients at and beside Pt and Sn. In our tests it moved some heavy elements' by next to nothing, and Bi's in Bi₂Se₃ by over half.", "The gradients are those of the magnetic state, whose order, uneven filling of the orbitals or slight distortion can give a site a gradient or an asymmetry that the structure's symmetry forbids.", "Where the asymmetry is near 1, the signs and Vzz's axis say little.", "The remaining notes are on the crystal's structure and ground state.", "r²SCAN can give a metal moments that are too large, or that the real one lacks, and can choose the wrong order."], "structure": {"cell": {"a": 13.128, "b": 3.676, "c": 5.795, "beta": 105.76}, "sites": [["Ni", "4i", 0.0886, 0, 0.4605], ["Ni", "4i", 0.1828, 0, 0.9115], ["Ni", "4i", 0.3623, 0, 0.8171], ["Ni", "4i", 0.4563, 0, 0.2826], ["Pt", "4i", 0.277, 0, 0.3561], ["Sn", "2a", 0, 0, 0]], "relaxed_in": "r²SCAN", "starting_structure": "a calculated one from the Alexandria database"}, "values": {"sites": {"Sn": {"isomer_shift_mm_per_s": 1.32, "quadrupole_splitting_mm_per_s": 0.12, "Vzz_1e21_V_per_m2": -1.34, "asymmetry": 0.9, "Vzz_axis": "at 33° to its shortest bond (to Ni)", "contact_hyperfine_field_T": null}}}, "ground_state": {"method": "r²SCAN", "program": "dft", "energy_above_hull_meV_per_atom": 70, "magnetic_order": "ferromagnetic"}, "notes_on_the_results": {"notes": ["At Sn, a coarser mesh of k-points changes the quadrupole splitting by 0.01 mm/s.", "At Sn the calculation gives a contact hyperfine field of +12.1 T, counted as positive along the crystal's net spin moment.", "By Löwdin's projections, Sn's valence shell holds 1.44 s and 3.20 p electrons, of which the p orbital along the axis of Vzz holds 1.08 electrons, and the two across it 1.06 each on average. These counts move charge from anions to cations, so they compare only between sites with like neighbours, and to about 0.03 electron. In our tests an imbalance of under 0.2 electron followed the gradient poorly. In a few test crystals an s electron was worth about +3.6 mm/s of shift, and a p electron −0.4."]}, "run_times": {"this_property": ["r²SCAN single point with electric field gradients, 2 runs (11 atoms, spin-polarised): 59 s (756 k-points) and 3.6 min (1,440 k-points) on 16 vCPUs (AMD EPYC).", "r²SCAN single point (11 atoms, 864 k-points, spin-polarised): 1.9 min on 16 vCPUs (AMD EPYC).", "Together these used 1.7 vCPU-hours."]}}